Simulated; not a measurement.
{"material": "Ni₃B on AlGaSb₂(001)", "family": "metallic compounds on III–V and II–VI semiconductors", "design": {"semiconductor": "AlGaSb2", "face": "(001)", "contact": "Ni3B"}, "name": "Ni₃B on AlGaSb₂(001)", "semiconductor": "AlGaSb2", "semiconductor_face": "(001)", "contact": "Ni3B", "contact_structure": "relaxed from COD 8102955", "contact_space_group": "Pnma", "spin": "none, so any magnetic order is left out", "terminating_element": null, "segregated_element": null, "method": "Periodic cells of alternating semiconductor and contact, each with two interfaces and its own orientation of the contact, which takes the strain. The learned potential PET-MAD chose each cell's endings and arrangement. Our DFT code then relaxed all but the semiconductor's middle in r²SCAN (PAW, 480 eV). A barrier joins r²SCAN's Fermi level to the bulk's HSE06 band edges through the electrostatic potential in that middle, with spin–orbit coupling in the valence edge. It and the interface energy are means of the cell's two interfaces. The interface energy is against the bulk semiconductor and the strained contact, whose strain energy is the learned potential's, at the chemical potentials given, and against the pure element for any added atoms. A relaxation has settled once its forces are under 0.12 eV/Å and the next step promises under 0.03 eV, or once they are under 0.35 eV/Å and two steps have gained under 0.03 eV.", "check_against_measurements": {"summary": "This method failed its comparison with measurements on such contacts. Against 47 published barriers of cleanly laid contacts on III–V crystals, nearly all pure metals and two on an antimony-covered face, it was 0.30 eV off (root mean square), and 0.19 eV too low on average. The difference between two contacts on one crystal was 0.22 eV off, which is worse than the 0.17 eV of predicting none, though the difference between two semiconductors under one metal did beat that. These compounds, the ordered alloys and interface energies are unchecked. So these values are this method's, and aren't known to be a real contact's.", "properties": {}}, "notes": ["every interface is clean and at 0 K; the search lets the outer 3 to 4 Å of each crystal mix, which for a reactive metal can take up most or all of the contact, as that may be only 11 Å thick", "the search is short and can miss the lowest arrangement, and the barriers have no image lowering or band bending", "the k-mesh is shifted to leave out the zone's centre, so states at a band's very edge aren't sampled; a negative barrier means that the Fermi level lies in the band, and its size is rough", "VASP supplied the band edges' small steps from the k-mesh to the true extrema, and the spin–orbit shift", "AlGaSb₂ is an ordered crystal, which stands for the alloy with equal parts", "a parent compound's calculated gap is 0.2 to 0.4 eV too narrow, so this crystal's is probably narrower than the real alloy's"], "caution": "Some of these results are doubtful; see the notes after them.", "electron_barrier_eV": 0.43, "hole_barrier_eV": 0.42, "hse06_band_gap_eV": 0.85, "interface_energy_J_per_m2": 0.72, "values_are": "means over the cells", "cells_without_a_result": 0, "barrier_standard_error_eV": 0.08, "barrier_standard_error_is": "from the 0.14 eV by which such a contact's cells usually scatter", "chemical_potentials_against_the_elements_eV": {"Al": -0.33, "Ga": -0.33, "Sb": -0.17, "Ni": -0.16, "B": -0.48}, "cells": [{"contact_face": "(110)", "contact_strains_percent": [4.6, 0.4], "area_angstrom2": 76.0, "formula": "Al20B28Ga16Ni89Sb32", "electron_barrier_eV": 0.41, "hole_barrier_eV": 0.44, "interface_energy_J_per_m2": 0.54, "rough_electron_barriers_at_the_semiconductors_upper_and_lower_faces_from_the_field_in_its_middle_eV": [0.47, 0.34], "k_mesh": [4, 4, 1], "largest_force_eV_per_angstrom": 0.038, "relaxation_settled": true, "thickest_mixed_layer_angstrom": 1.1, "contact_atoms": 117, "contact_atoms_over_3.6_angstrom_from_the_semiconductors": 64, "structure_from_the_learned_potential": {"lattice_angstrom": [[8.716, 0.0, 0.0], [0.0, 8.716, 0.0], [2.698, -0.171, 39.765]], "species": ["Ni", "Ni", "B", "B", "Ni", "Ni", "Ni", "Ni", "Ni", "Ni", "Ni", "Ni", "B", "B", "Ni", "Ni", "B", "B", "Ni", "Ni", "Ni", "Ni", "Al", "Al", "Ni", "Ni", "Al", "Al", "Ni", "Ni", "Sb", "Sb", "Sb", "Sb", "Ga", "Ga", "Ga", "Ga", "Sb", "Sb", "Sb", "Sb", "Al", "Al", "Al", "Al", "Sb", "Sb", "Sb", "Sb", "Ga", "Ga", "Ga", "Ga", "Sb", "Sb", "Sb", "Sb", "Al", "Al", "Al", "Al", "Sb", "Sb", "Sb", "Sb", "Ga", "Ga", "Ga", "Ga", "Sb", "Sb", "Sb", "Sb", "Al", "Al", "Al", "Al", "Sb", "Sb", "Sb", "Sb", "Ga", "Ga", "Ga", "Ga", "Sb", "Sb", "Sb", "Sb", "Ni", "Al", "Ni", "Al", "Ni", "Al", "Ni", "Ni", "Al", "Ni", "Ni", "Ni", "Ni", "B", "B", "Ni", "B", "B", "Ni", "Ni", "Ni", "Ni", "Ni", "Ni", "Ni", "Ni", "Ni", "B", "B", "Ni", "Ni", "Ni", "Ni", "B", "B", "Ni", "Ni", "Ni", "Ni", "Ni", "Ni", "Ni", "Ni", "B", "B", "Ni", "Ni", "Ni", "Ni", "B", "B", "Ni", "Ni", "Ni", "Ni", "Ni", "Ni", "Ni", "Ni", "B", "B", "Ni", "Ni", "Ni", "Ni", "B", "B", "Ni", "Ni", "Ni", "Ni", "Ni", "Ni", "Ni", "Ni", "B", "B", "Ni", "Ni", "Ni", "Ni", "B", "B", "Ni", "Ni", "Ni", "Ni", "Ni", "Ni", "Ni", "Ni", "B", "B", "Ni", "Ni"], "cartesian_positions_angstrom": [[1.457, 2.076, -14.569], [1.458, 6.435, -14.569], [3.125, 7.69, -14.506], [3.126, 3.331, -14.508], [7.733, 3.033, -14.178], [7.733, 7.393, -14.178], [5.117, 3.025, -14.09], [5.116, 7.384, -14.089], [6.38, 5.209, -13.937], [6.381, 0.851, -13.937], [3.634, 5.216, -13.932], [3.635, 0.857, -13.932], [8.398, 1.211, -13.765], [8.398, 5.57, -13.765], [1.151, 4.237, -13.488], [1.152, 8.595, -13.487], [4.934, 6.059, -12.685], [4.935, 1.701, -12.684], [3.157, 2.932, -12.526], [3.157, 7.29, -12.524], [0.547, 6.467, -12.232], [0.547, 2.108, -12.232], [7.773, 4.224, -12.046], [7.773, 8.582, -12.045], [5.203, 4.26, -11.919], [5.203, 8.619, -11.918], [2.513, 5.132, -11.774], [2.513, 0.774, -11.774], [6.674, 6.422, -11.722], [6.674, 2.063, -11.722], [4.568, 2.259, -10.245], [4.568, 6.617, -10.245], [8.525, 6.444, -9.904], [8.526, 2.085, -9.904], [4.415, 0.057, -8.558], [4.416, 4.415, -8.558], [8.699, 8.633, -8.383], [8.699, 4.276, -8.383], [6.516, 8.718, -6.896], [6.516, 4.36, -6.896], [2.225, -0.0, -6.966], [2.225, 4.358, -6.966], [6.537, 6.537, -5.38], [6.537, 2.179, -5.38], [2.179, 6.537, -5.38], [2.179, 2.179, -5.38], [8.716, 6.537, -3.836], [0.0, 2.179, -3.836], [4.358, 6.537, -3.836], [4.358, 2.179, -3.836], [0.0, 0.0, -2.304], [0.0, 4.358, -2.304], [4.358, 0.0, -2.304], [4.358, 4.358, -2.304], [6.537, 8.716, -0.772], [6.537, 4.358, -0.772], [2.179, 0.0, -0.772], [2.179, 4.358, -0.772], [6.537, 6.537, 0.772], [6.537, 2.179, 0.772], [2.179, 6.537, 0.772], [2.179, 2.179, 0.772], [8.716, 6.537, 2.316], [0.0, 2.179, 2.316], [4.358, 6.537, 2.316], [4.358, 2.179, 2.316], [0.0, 0.0, 3.848], [0.0, 4.358, 3.848], [4.358, 0.0, 3.848], [4.358, 4.358, 3.848], [6.537, 8.716, 5.38], [6.537, 4.358, 5.38], [2.179, 0.0, 5.38], [2.179, 4.358, 5.38], [6.567, 6.531, 6.917], [6.546, 2.175, 6.914], [2.169, 6.538, 6.901], [2.154, 2.19, 6.942], [4.358, 6.5, 8.415], [4.37, 2.164, 8.46], [0.02, 6.558, 8.478], [8.684, 2.235, 8.512], [4.337, 8.674, 9.942], [8.704, 0.038, 10.006], [4.334, 4.342, 10.0], [8.65, 4.424, 10.098], [2.208, 8.397, 11.541], [6.487, 0.074, 11.543], [2.168, 4.008, 11.584], [6.422, 5.031, 11.631], [1.663, 6.158, 12.753], [3.822, 6.543, 13.284], [6.267, 7.066, 13.315], [3.0, 1.936, 13.355], [0.543, 2.938, 13.651], [6.663, 2.926, 13.663], [7.532, 0.768, 13.668], [7.778, 5.115, 13.78], [0.024, 7.453, 13.822], [5.039, 0.536, 13.788], [5.291, 4.86, 13.994], [2.459, 8.454, 14.136], [2.732, 4.269, 14.164], [0.741, 1.081, 14.274], [0.908, 5.258, 14.318], [4.612, 2.746, 15.057], [6.389, 6.063, 15.187], [6.102, 1.352, 15.253], [4.641, 7.149, 15.304], [2.189, 6.265, 15.525], [2.118, 1.846, 15.575], [8.111, 1.966, 15.632], [6.797, 8.231, 15.69], [8.338, 6.219, 15.854], [0.724, 4.071, 15.819], [0.662, 8.546, 15.834], [6.784, 4.127, 15.904], [2.638, 8.112, 16.15], [2.694, 3.701, 16.136], [4.316, 4.906, 16.217], [4.295, 0.609, 16.201], [6.233, 6.279, 17.175], [6.178, 1.946, 17.146], [7.895, 7.591, 17.263], [7.907, 3.092, 17.27], [3.796, 7.21, 17.57], [3.821, 2.834, 17.553], [1.165, 7.096, 17.698], [1.192, 2.735, 17.736], [2.327, 0.564, 17.749], [2.33, 4.928, 17.71], [8.346, 0.739, 17.842], [8.414, 4.946, 17.917], [4.315, 0.974, 18.161], [4.309, 5.346, 18.174], [6.006, 8.464, 18.195], [5.982, 4.108, 18.249], [7.878, 7.115, 19.181], [7.881, 2.772, 19.222], [0.853, 5.903, 19.267], [0.832, 1.51, 19.268], [5.481, 6.201, 19.586], [5.489, 1.819, 19.576], [2.83, 6.285, 19.665], [2.83, 1.928, 19.67], [3.997, 8.461, 19.716], [3.982, 4.1, 19.718], [1.331, 8.364, 19.836], [1.338, 4.033, 19.846], [5.974, 8.081, 20.153], [5.956, 3.694, 20.193], [7.661, 0.581, 20.252], [7.634, 4.947, 20.267], [0.833, 6.292, 21.206], [0.838, 1.934, 21.204], [2.523, 7.512, 21.225], [2.524, 3.157, 21.225], [7.135, 7.214, 21.577], [7.139, 2.848, 21.597], [4.498, 7.122, 21.678], [4.5, 2.759, 21.673], [5.649, 0.573, 21.739], [5.64, 4.936, 21.746], [3.011, 0.662, 21.802], [3.009, 5.023, 21.805], [7.631, 0.999, 22.189], [7.624, 5.37, 22.2], [0.583, 8.473, 22.26], [0.578, 4.116, 22.261], [2.492, 7.094, 23.158], [2.492, 2.736, 23.156], [4.171, 5.88, 23.225], [4.17, 1.521, 23.224], [0.075, 6.221, 23.61], [0.072, 1.86, 23.606], [6.132, 6.306, 23.681], [6.129, 1.944, 23.682], [7.261, 8.477, 23.708], [7.26, 4.119, 23.712], [4.641, 8.373, 23.855], [4.639, 4.013, 23.856], [0.493, 8.122, 24.223], [0.493, 3.762, 24.223], [2.225, 0.554, 24.15], [2.224, 4.911, 24.152]]}, "structure_relaxed_in_r2scan": {"lattice_angstrom": [[8.716, 0.0, 0.0], [0.0, 8.716, 0.0], [2.622, -0.172, 39.751]], "species": ["Ni", "Ni", "B", "B", "Ni", "Ni", "Ni", "Ni", "Ni", "Ni", "Ni", "Ni", "B", "B", "Ni", "Ni", "B", "B", "Ni", "Ni", "Ni", "Ni", "Al", "Al", "Ni", "Ni", "Al", "Al", "Ni", "Ni", "Sb", "Sb", "Sb", "Sb", "Ga", "Ga", "Ga", "Ga", "Sb", "Sb", "Sb", "Sb", "Al", "Al", "Al", "Al", "Sb", "Sb", "Sb", "Sb", "Ga", "Ga", "Ga", "Ga", "Sb", "Sb", "Sb", "Sb", "Al", "Al", "Al", "Al", "Sb", "Sb", "Sb", "Sb", "Ga", "Ga", "Ga", "Ga", "Sb", "Sb", "Sb", "Sb", "Al", "Al", "Al", "Al", "Sb", "Sb", "Sb", "Sb", "Ga", "Ga", "Ga", "Ga", "Sb", "Sb", "Sb", "Sb", "Ni", "Al", "Ni", "Al", "Ni", "Al", "Ni", "Ni", "Al", "Ni", "Ni", "Ni", "Ni", "B", "B", "Ni", "B", "B", "Ni", "Ni", "Ni", "Ni", "Ni", "Ni", "Ni", "Ni", "Ni", "B", "B", "Ni", "Ni", "Ni", "Ni", "B", "B", "Ni", "Ni", "Ni", "Ni", "Ni", "Ni", "Ni", "Ni", "B", "B", "Ni", "Ni", "Ni", "Ni", "B", "B", "Ni", "Ni", "Ni", "Ni", "Ni", "Ni", "Ni", "Ni", "B", "B", "Ni", "Ni", "Ni", "Ni", "B", "B", "Ni", "Ni", "Ni", "Ni", "Ni", "Ni", "Ni", "Ni", "B", "B", "Ni", "Ni", "Ni", "Ni", "B", "B", "Ni", "Ni", "Ni", "Ni", "Ni", "Ni", "Ni", "Ni", "B", "B", "Ni", "Ni"], "cartesian_positions_angstrom": [[1.481, 2.067, -14.576], [1.48, 6.425, -14.578], [3.126, 7.686, -14.499], [3.128, 3.325, -14.499], [7.751, 3.029, -14.19], [7.75, 7.388, -14.191], [5.117, 2.998, -14.118], [5.115, 7.356, -14.12], [6.393, 5.201, -13.954], [6.394, 0.843, -13.955], [3.637, 5.208, -13.924], [3.638, 0.851, -13.926], [8.404, 1.205, -13.764], [8.404, 5.564, -13.764], [1.153, 4.231, -13.51], [1.153, 8.59, -13.511], [4.959, 6.06, -12.694], [4.959, 1.698, -12.695], [3.14, 2.918, -12.518], [3.139, 7.275, -12.52], [0.534, 6.451, -12.239], [0.534, 2.091, -12.238], [7.775, 4.213, -12.058], [7.776, 8.57, -12.058], [5.214, 4.238, -11.988], [5.214, 8.593, -11.99], [2.483, 5.12, -11.767], [2.484, 0.761, -11.769], [6.678, 6.412, -11.703], [6.677, 2.054, -11.705], [4.541, 2.292, -10.271], [4.54, 6.65, -10.271], [8.543, 6.455, -9.907], [8.54, 2.097, -9.907], [4.396, 0.069, -8.572], [4.398, 4.428, -8.572], [8.693, 8.644, -8.384], [8.694, 4.286, -8.384], [6.503, 8.719, -6.91], [6.504, 4.361, -6.909], [2.216, 0.004, -6.956], [2.217, 4.362, -6.956], [6.537, 6.537, -5.38], [6.537, 2.179, -5.38], [2.179, 6.537, -5.38], [2.179, 2.179, -5.38], [8.716, 6.537, -3.836], [0.0, 2.179, -3.836], [4.358, 6.537, -3.836], [4.358, 2.179, -3.836], [0.0, 0.0, -2.304], [0.0, 4.358, -2.304], [4.358, 0.0, -2.304], [4.358, 4.358, -2.304], [6.537, 8.716, -0.772], [6.537, 4.358, -0.772], [2.179, 0.0, -0.772], [2.179, 4.358, -0.772], [6.537, 6.537, 0.772], [6.537, 2.179, 0.772], [2.179, 6.537, 0.772], [2.179, 2.179, 0.772], [8.716, 6.537, 2.316], [0.0, 2.179, 2.316], [4.358, 6.537, 2.316], [4.358, 2.179, 2.316], [0.0, 0.0, 3.848], [0.0, 4.358, 3.848], [4.358, 0.0, 3.848], [4.358, 4.358, 3.848], [6.537, 8.716, 5.38], [6.537, 4.358, 5.38], [2.179, 0.0, 5.38], [2.179, 4.358, 5.38], [6.573, 6.531, 6.929], [6.548, 2.174, 6.924], [2.179, 6.54, 6.914], [2.154, 2.194, 6.953], [4.368, 6.493, 8.438], [4.37, 2.178, 8.472], [0.031, 6.58, 8.493], [8.684, 2.251, 8.528], [4.321, 8.68, 9.952], [8.687, 0.059, 10.046], [4.333, 4.341, 10.05], [8.653, 4.451, 10.128], [2.196, 8.385, 11.57], [6.462, 0.086, 11.566], [2.166, 3.975, 11.606], [6.438, 5.056, 11.641], [1.67, 6.157, 12.723], [3.837, 6.511, 13.266], [6.281, 7.042, 13.304], [3.029, 1.94, 13.355], [0.586, 2.924, 13.696], [6.706, 2.925, 13.664], [7.56, 0.758, 13.69], [7.812, 5.105, 13.804], [0.041, 7.436, 13.824], [5.052, 0.529, 13.813], [5.302, 4.842, 14.009], [2.512, 8.448, 14.148], [2.769, 4.27, 14.182], [0.787, 1.069, 14.274], [0.953, 5.263, 14.317], [4.632, 2.732, 15.077], [6.398, 6.07, 15.176], [6.135, 1.359, 15.264], [4.634, 7.147, 15.296], [2.214, 6.253, 15.567], [2.171, 1.83, 15.59], [8.142, 1.963, 15.654], [6.791, 8.214, 15.7], [8.347, 6.223, 15.852], [0.736, 4.082, 15.82], [0.68, 8.538, 15.832], [6.788, 4.119, 15.916], [2.654, 8.108, 16.162], [2.706, 3.697, 16.147], [4.334, 4.908, 16.218], [4.327, 0.598, 16.214], [6.223, 6.284, 17.17], [6.191, 1.957, 17.15], [7.906, 7.584, 17.259], [7.919, 3.097, 17.274], [3.82, 7.204, 17.584], [3.847, 2.845, 17.567], [1.165, 7.094, 17.703], [1.19, 2.725, 17.716], [2.347, 0.555, 17.753], [2.344, 4.916, 17.723], [8.354, 0.727, 17.839], [8.42, 4.951, 17.901], [4.318, 0.984, 18.171], [4.309, 5.34, 18.18], [6.004, 8.47, 18.201], [5.982, 4.112, 18.255], [7.864, 7.104, 19.167], [7.873, 2.76, 19.208], [0.847, 5.898, 19.262], [0.835, 1.511, 19.259], [5.484, 6.198, 19.587], [5.496, 1.828, 19.584], [2.821, 6.294, 19.662], [2.818, 1.936, 19.664], [3.997, 8.473, 19.722], [3.982, 4.109, 19.725], [1.319, 8.365, 19.826], [1.329, 4.026, 19.831], [5.969, 8.075, 20.154], [5.954, 3.7, 20.194], [7.647, 0.572, 20.246], [7.627, 4.939, 20.259], [0.816, 6.29, 21.19], [0.82, 1.934, 21.186], [2.501, 7.507, 21.218], [2.503, 3.15, 21.218], [7.125, 7.215, 21.587], [7.129, 2.855, 21.604], [4.472, 7.108, 21.661], [4.476, 2.743, 21.657], [5.636, 0.564, 21.738], [5.628, 4.928, 21.747], [2.978, 0.656, 21.796], [2.974, 5.016, 21.798], [7.613, 0.998, 22.171], [7.608, 5.366, 22.181], [0.561, 8.468, 22.252], [0.559, 4.111, 22.254], [2.474, 7.096, 23.149], [2.474, 2.738, 23.146], [4.152, 5.877, 23.207], [4.151, 1.518, 23.208], [0.045, 6.225, 23.593], [0.044, 1.865, 23.59], [6.097, 6.324, 23.67], [6.094, 1.962, 23.668], [7.236, 8.506, 23.707], [7.235, 4.148, 23.712], [4.593, 8.366, 23.827], [4.591, 4.006, 23.829], [0.458, 8.121, 24.202], [0.457, 3.76, 24.204], [2.181, 0.553, 24.137], [2.18, 4.91, 24.138]]}}, {"contact_face": "(100)", "contact_strains_percent": [0.4, -0.4], "area_angstrom2": 114.0, "formula": "Al31B48Ga24Ni145Sb50", "electron_barrier_eV": 0.42, "hole_barrier_eV": 0.43, "interface_energy_J_per_m2": 0.89, "rough_electron_barriers_at_the_semiconductors_upper_and_lower_faces_from_the_field_in_its_middle_eV": [0.35, 0.49], "k_mesh": [4, 2, 1], "largest_force_eV_per_angstrom": 0.038, "relaxation_settled": true, "thickest_mixed_layer_angstrom": 1.3, "contact_atoms": 193, "contact_atoms_over_3.6_angstrom_from_the_semiconductors": 125, "structure_from_the_learned_potential": {"lattice_angstrom": [[8.716, 0.0, 0.0], [0.0, 13.075, 0.0], [-4.319, -4.32, 40.989]], "species": ["B", "B", "B", "B", "Ni", "Ni", "Ni", "Ni", "Ni", "Ni", "Ni", "Ni", "Ni", "Ni", "Ni", "Ni", "Ni", "Ni", "Ni", "Ni", "B", "B", "B", "B", "Ni", "Ni", "Ni", "Ni", "Ni", "Ni", "Ni", "Ni", "B", "B", "B", "B", "Ni", "Ni", "Ni", "Ni", "Ni", "Ni", "Ni", "Ni", "Al", "Al", "Al", "Al", "Al", "Al", "Sb", "Sb", "Sb", "Sb", "Sb", "Sb", "Sb", "Sb", "Ga", "Ga", "Ga", "Ga", "Ga", "Ga", "Sb", "Sb", "Sb", "Sb", "Sb", "Sb", "Al", "Al", "Al", "Al", "Al", "Al", "Sb", "Sb", "Sb", "Sb", "Sb", "Sb", "Ga", "Ga", "Ga", "Ga", "Ga", "Ga", "Sb", "Sb", "Sb", "Sb", "Sb", "Sb", "Al", "Al", "Al", "Al", "Al", "Al", "Sb", "Sb", "Sb", "Sb", "Sb", "Sb", "Ga", "Ga", "Ga", "Ga", "Ga", "Ga", "Sb", "Sb", "Sb", "Sb", "Sb", "Sb", "Al", "Al", "Al", "Al", "Al", "Al", "Sb", "Sb", "Sb", "Sb", "Sb", "Sb", "Ga", "Ga", "Ga", "Ga", "Ga", "Ga", "Sb", "Sb", "Sb", "Sb", "Al", "Sb", "Ni", "Sb", "Ni", "Al", "Al", "Al", "Al", "Al", "Ni", "Al", "Ni", "Ni", "Ni", "Ni", "Ni", "Ni", "B", "B", "B", "Ni", "Ni", "Ni", "Ni", "Ni", "Ni", "Ni", "Ni", "B", "B", "B", "B", "B", "Ni", "Ni", "Ni", "Ni", "Ni", "Ni", "Ni", "Ni", "Ni", "Ni", "Ni", "Ni", "Ni", "Ni", "Ni", "Ni", "B", "B", "B", "B", "Ni", "Ni", "Ni", "Ni", "Ni", "Ni", "Ni", "Ni", "B", "B", "B", "B", "Ni", "Ni", "Ni", "Ni", "Ni", "Ni", "Ni", "Ni", "Ni", "Ni", "Ni", "Ni", "Ni", "Ni", "Ni", "Ni", "B", "B", "B", "B", "Ni", "Ni", "Ni", "Ni", "Ni", "Ni", "Ni", "Ni", "B", "B", "B", "B", "Ni", "Ni", "Ni", "Ni", "Ni", "Ni", "Ni", "Ni", "Ni", "Ni", "Ni", "Ni", "Ni", "Ni", "Ni", "Ni", "B", "B", "B", "B", "Ni", "Ni", "Ni", "Ni", "Ni", "Ni", "Ni", "Ni", "B", "B", "B", "B", "Ni", "Ni", "Ni", "Ni", "Ni", "Ni", "Ni", "Ni", "Ni", "Ni", "Ni", "Ni", "Ni", "Ni", "Ni", "Ni", "B", "B", "B", "B", "Ni", "Ni", "Ni", "Ni", "Ni", "Ni", "Ni", "Ni"], "cartesian_positions_angstrom": [[2.598, 2.841, -15.514], [6.94, 2.837, -15.514], [2.592, 9.408, -15.435], [6.956, 9.408, -15.435], [7.896, 4.91, -15.234], [3.54, 4.894, -15.228], [7.88, 7.395, -15.167], [3.52, 7.385, -15.168], [7.876, 0.821, -15.135], [3.522, 0.837, -15.125], [7.885, 11.426, -15.077], [3.526, 11.438, -15.076], [1.328, 4.093, -14.614], [5.699, 4.088, -14.582], [1.317, 1.628, -14.481], [5.683, 8.163, -14.461], [1.33, 8.165, -14.45], [5.694, 1.632, -14.446], [5.696, 10.625, -14.39], [1.342, 10.625, -14.381], [0.421, 6.168, -14.185], [4.775, 6.156, -14.18], [0.383, 12.693, -14.004], [4.742, 12.703, -14.0], [7.684, 2.897, -13.617], [3.229, 2.898, -13.569], [3.338, 9.374, -13.505], [7.667, 9.372, -13.488], [6.652, 6.1, -13.462], [2.294, 6.09, -13.456], [6.656, 12.688, -13.307], [2.294, 12.701, -13.302], [5.147, 2.911, -13.056], [0.882, 2.912, -13.057], [5.251, 9.35, -12.911], [0.867, 9.354, -12.908], [0.09, 4.873, -12.724], [4.427, 4.866, -12.711], [4.42, 7.363, -12.578], [0.058, 7.366, -12.574], [4.421, 11.388, -12.498], [0.058, 11.383, -12.494], [0.083, 0.974, -12.512], [4.422, 0.98, -12.503], [2.238, 7.854, -11.804], [6.593, 7.84, -11.784], [6.596, 1.462, -11.786], [2.229, 10.825, -11.758], [6.584, 10.832, -11.739], [2.232, 1.442, -11.726], [6.629, 4.367, -11.603], [2.254, 4.393, -11.55], [4.405, 6.753, -10.125], [0.037, 6.754, -10.122], [0.01, 1.913, -10.009], [4.387, 1.914, -10.004], [4.368, 10.947, -9.957], [0.018, 10.947, -9.955], [8.709, 4.355, -8.656], [4.354, 4.356, -8.656], [4.379, 8.782, -8.435], [8.739, 8.782, -8.434], [8.696, 13.007, -8.342], [4.34, 13.006, -8.341], [6.523, 13.059, -6.85], [6.534, 4.36, -7.028], [6.557, 8.732, -6.903], [2.164, -0.014, -6.852], [2.176, 4.36, -7.031], [2.2, 8.732, -6.902], [6.537, 10.896, -5.38], [6.537, 2.179, -5.38], [6.537, 6.537, -5.38], [2.179, 10.896, -5.38], [2.179, 2.179, -5.38], [2.179, 6.537, -5.38], [0.0, 10.896, -3.836], [8.716, 2.179, -3.836], [8.716, 6.537, -3.836], [4.358, 10.896, -3.836], [4.358, 2.179, -3.836], [4.358, 6.537, -3.836], [0.0, 0.0, -2.304], [8.716, 4.358, -2.304], [8.716, 8.716, -2.304], [4.358, 0.0, -2.304], [4.358, 4.358, -2.304], [4.358, 8.716, -2.304], [6.537, 13.075, -0.772], [6.537, 4.358, -0.772], [6.537, 8.716, -0.772], [2.179, 0.0, -0.772], [2.179, 4.358, -0.772], [2.179, 8.716, -0.772], [6.537, 10.896, 0.772], [6.537, 2.179, 0.772], [6.537, 6.537, 0.772], [2.179, 10.896, 0.772], [2.179, 2.179, 0.772], [2.179, 6.537, 0.772], [0.0, 10.896, 2.316], [8.716, 2.179, 2.316], [8.716, 6.537, 2.316], [4.358, 10.896, 2.316], [4.358, 2.179, 2.316], [4.358, 6.537, 2.316], [0.0, 0.0, 3.848], [8.716, 4.358, 3.848], [8.716, 8.716, 3.848], [4.358, 0.0, 3.848], [4.358, 4.358, 3.848], [4.358, 8.716, 3.848], [6.537, 13.075, 5.38], [6.537, 4.358, 5.38], [6.537, 8.716, 5.38], [2.179, 0.0, 5.38], [2.179, 4.358, 5.38], [2.179, 8.716, 5.38], [6.504, 10.87, 6.903], [6.542, 2.182, 6.902], [6.557, 6.561, 6.905], [2.187, 10.898, 6.94], [2.168, 2.172, 6.912], [2.195, 6.542, 6.922], [4.394, 6.588, 8.451], [8.669, 10.799, 8.437], [8.722, 6.593, 8.464], [4.362, 2.207, 8.447], [8.702, 2.085, 8.479], [4.374, 10.896, 8.521], [0.062, 4.35, 9.886], [4.473, 4.4, 9.97], [4.384, 0.05, 10.027], [8.529, 12.92, 10.037], [4.022, 8.706, 10.09], [0.191, 8.713, 10.155], [2.223, 4.926, 11.418], [2.187, 11.801, 11.447], [6.681, 4.451, 11.549], [6.464, 8.411, 11.675], [2.176, 8.424, 11.887], [1.48, 1.853, 12.017], [3.774, 0.688, 12.238], [6.097, 12.654, 12.292], [8.62, 12.779, 12.354], [0.101, 10.054, 12.719], [4.355, 3.101, 12.822], [0.042, 6.883, 12.964], [4.42, 6.966, 13.068], [4.441, 9.798, 13.074], [6.59, 6.21, 13.372], [7.768, 1.748, 13.489], [2.218, 6.392, 13.463], [6.656, 10.406, 13.538], [2.263, 10.37, 13.545], [2.218, 3.824, 13.624], [2.061, 12.832, 13.75], [6.43, 3.62, 13.84], [3.107, 1.56, 13.968], [2.953, 8.391, 13.991], [7.582, 8.535, 14.022], [5.239, 1.257, 14.094], [4.534, 11.802, 14.306], [0.108, 4.989, 14.401], [4.45, 5.046, 14.409], [0.063, 11.633, 14.517], [1.026, 8.445, 14.492], [1.245, 1.831, 14.728], [5.688, 8.336, 14.7], [6.964, 5.124, 15.116], [2.6, 5.137, 15.113], [6.935, 11.638, 15.184], [2.676, 11.597, 15.196], [6.391, 2.011, 15.419], [3.621, 2.934, 15.381], [7.839, 7.115, 15.375], [7.854, 0.574, 15.524], [3.573, 9.613, 15.452], [3.522, 7.144, 15.431], [7.857, 9.628, 15.581], [3.45, 0.515, 15.619], [8.003, 3.066, 15.638], [1.331, 6.342, 16.122], [5.697, 10.439, 16.189], [5.717, 12.909, 16.208], [5.753, 3.821, 16.196], [5.707, 6.289, 16.177], [1.319, 12.822, 16.257], [1.391, 10.364, 16.195], [1.482, 3.862, 16.189], [4.818, 1.766, 16.494], [0.428, 8.334, 16.486], [0.464, 1.731, 16.57], [4.761, 8.343, 16.518], [7.775, 11.65, 17.022], [7.815, 5.113, 16.966], [3.457, 11.591, 17.031], [3.477, 5.092, 16.932], [6.651, 1.802, 17.411], [6.625, 8.34, 17.292], [2.306, 1.819, 17.316], [2.302, 8.342, 17.264], [5.331, 11.63, 17.761], [5.322, 5.085, 17.753], [0.939, 11.571, 17.766], [0.976, 5.107, 17.706], [0.06, 3.051, 18.057], [0.017, 9.573, 18.044], [4.396, 3.047, 18.048], [4.387, 9.562, 18.071], [0.027, 0.577, 18.148], [0.033, 7.126, 18.039], [4.384, 0.583, 18.101], [4.391, 7.114, 18.062], [6.563, 10.377, 18.793], [6.589, 3.868, 18.798], [2.204, 10.364, 18.795], [2.227, 3.871, 18.769], [6.555, 12.838, 18.842], [6.577, 6.312, 18.782], [2.2, 12.832, 18.8], [2.218, 6.316, 18.763], [7.577, 1.847, 19.2], [7.504, 8.342, 19.11], [3.153, 1.832, 19.127], [3.129, 8.34, 19.105], [0.132, 11.6, 19.599], [0.153, 5.093, 19.556], [4.484, 11.604, 19.585], [4.496, 5.085, 19.574], [5.661, 1.831, 19.885], [5.633, 8.34, 19.873], [1.283, 1.833, 19.887], [1.26, 8.339, 19.865], [6.982, 11.587, 20.347], [7.004, 5.101, 20.34], [2.616, 11.598, 20.33], [2.622, 5.101, 20.324], [7.929, 3.078, 20.696], [7.91, 9.562, 20.664], [3.563, 3.061, 20.654], [3.553, 9.561, 20.661], [7.931, 0.585, 20.697], [7.909, 7.117, 20.657], [3.569, 0.587, 20.652], [3.548, 7.118, 20.651], [5.73, 10.364, 21.379], [5.744, 3.874, 21.379], [1.376, 10.364, 21.38], [1.393, 3.874, 21.384], [5.744, 12.841, 21.374], [5.729, 6.32, 21.377], [1.395, 12.843, 21.375], [1.37, 6.321, 21.38], [0.459, 1.83, 21.714], [0.451, 8.337, 21.709], [4.797, 1.828, 21.698], [4.807, 8.334, 21.708], [7.816, 11.596, 22.166], [7.814, 5.113, 22.18], [3.46, 11.601, 22.152], [3.454, 5.106, 22.164], [6.662, 1.827, 22.457], [6.679, 8.333, 22.483], [2.324, 1.827, 22.445], [2.322, 8.331, 22.479], [5.331, 11.595, 22.898], [5.33, 5.108, 22.93], [0.974, 11.596, 22.899], [0.975, 5.108, 22.932], [0.034, 3.068, 23.239], [0.034, 9.556, 23.262], [4.394, 3.071, 23.232], [4.392, 9.553, 23.261], [0.022, 0.586, 23.229], [0.052, 7.124, 23.276], [4.381, 0.588, 23.227], [4.41, 7.117, 23.27], [6.565, 10.36, 23.97], [6.573, 3.879, 23.969], [2.21, 10.36, 23.962], [2.215, 3.877, 23.97], [6.557, 12.832, 23.928], [6.588, 6.324, 24.017], [2.201, 12.833, 23.928], [2.229, 6.322, 24.016], [7.513, 1.839, 24.27], [7.505, 8.334, 24.335], [3.154, 1.85, 24.266], [3.144, 8.322, 24.33], [0.123, 11.599, 24.712], [0.13, 5.105, 24.762], [4.46, 11.599, 24.699], [4.495, 5.104, 24.764], [5.64, 1.836, 24.988], [5.63, 8.332, 25.11], [1.282, 1.827, 24.992], [1.273, 8.341, 25.114]]}, "structure_relaxed_in_r2scan": {"lattice_angstrom": [[8.716, 0.0, 0.0], [0.0, 13.075, 0.0], [-4.303, -4.323, 40.949]], "species": ["B", "B", "B", "B", "Ni", "Ni", "Ni", "Ni", "Ni", "Ni", "Ni", "Ni", "Ni", "Ni", "Ni", "Ni", "Ni", "Ni", "Ni", "Ni", "B", "B", "B", "B", "Ni", "Ni", "Ni", "Ni", "Ni", "Ni", "Ni", "Ni", "B", "B", "B", "B", "Ni", "Ni", "Ni", "Ni", "Ni", "Ni", "Ni", "Ni", "Al", "Al", "Al", "Al", "Al", "Al", "Sb", "Sb", "Sb", "Sb", "Sb", "Sb", "Sb", "Sb", "Ga", "Ga", "Ga", "Ga", "Ga", "Ga", "Sb", "Sb", "Sb", "Sb", "Sb", "Sb", "Al", "Al", "Al", "Al", "Al", "Al", "Sb", "Sb", "Sb", "Sb", "Sb", "Sb", "Ga", "Ga", "Ga", "Ga", "Ga", "Ga", "Sb", "Sb", "Sb", "Sb", "Sb", "Sb", "Al", "Al", "Al", "Al", "Al", "Al", "Sb", "Sb", "Sb", "Sb", "Sb", "Sb", "Ga", "Ga", "Ga", "Ga", "Ga", "Ga", "Sb", "Sb", "Sb", "Sb", "Sb", "Sb", "Al", "Al", "Al", "Al", "Al", "Al", "Sb", "Sb", "Sb", "Sb", "Sb", "Sb", "Ga", "Ga", "Ga", "Ga", "Ga", "Ga", "Sb", "Sb", "Sb", "Sb", "Al", "Sb", "Ni", "Sb", "Ni", "Al", "Al", "Al", "Al", "Al", "Ni", "Al", "Ni", "Ni", "Ni", "Ni", "Ni", "Ni", "B", "B", "B", "Ni", "Ni", "Ni", "Ni", "Ni", "Ni", "Ni", "Ni", "B", "B", "B", "B", "B", "Ni", "Ni", "Ni", "Ni", "Ni", "Ni", "Ni", "Ni", "Ni", "Ni", "Ni", "Ni", "Ni", "Ni", "Ni", "Ni", "B", "B", "B", "B", "Ni", "Ni", "Ni", "Ni", "Ni", "Ni", "Ni", "Ni", "B", "B", "B", "B", "Ni", "Ni", "Ni", "Ni", "Ni", "Ni", "Ni", "Ni", "Ni", "Ni", "Ni", "Ni", "Ni", "Ni", "Ni", "Ni", "B", "B", "B", "B", "Ni", "Ni", "Ni", "Ni", "Ni", "Ni", "Ni", "Ni", "B", "B", "B", "B", "Ni", "Ni", "Ni", "Ni", "Ni", "Ni", "Ni", "Ni", "Ni", "Ni", "Ni", "Ni", "Ni", "Ni", "Ni", "Ni", "B", "B", "B", "B", "Ni", "Ni", "Ni", "Ni", "Ni", "Ni", "Ni", "Ni", "B", "B", "B", "B", "Ni", "Ni", "Ni", "Ni", "Ni", "Ni", "Ni", "Ni", "Ni", "Ni", "Ni", "Ni", "Ni", "Ni", "Ni", "Ni", "B", "B", "B", "B", "Ni", "Ni", "Ni", "Ni", "Ni", "Ni", "Ni", "Ni"], "cartesian_positions_angstrom": [[2.593, 2.851, -15.504], [6.942, 2.846, -15.509], [2.586, 9.413, -15.422], [6.946, 9.412, -15.422], [7.888, 4.912, -15.222], [3.533, 4.896, -15.215], [7.868, 7.403, -15.158], [3.506, 7.393, -15.157], [7.87, 0.828, -15.126], [3.517, 0.844, -15.114], [7.868, 11.431, -15.073], [3.51, 11.442, -15.073], [1.317, 4.099, -14.615], [5.692, 4.095, -14.592], [1.304, 1.624, -14.49], [5.665, 8.164, -14.464], [1.312, 8.166, -14.454], [5.683, 1.629, -14.465], [5.673, 10.636, -14.411], [1.32, 10.636, -14.404], [0.403, 6.18, -14.182], [4.762, 6.172, -14.18], [0.386, 12.686, -14.021], [4.745, 12.693, -14.017], [7.652, 2.894, -13.598], [3.206, 2.894, -13.556], [3.28, 9.388, -13.468], [7.608, 9.386, -13.452], [6.651, 6.113, -13.479], [2.29, 6.103, -13.474], [6.651, 12.686, -13.32], [2.291, 12.694, -13.317], [5.15, 2.914, -13.068], [0.875, 2.918, -13.06], [5.24, 9.368, -12.925], [0.855, 9.372, -12.924], [0.074, 4.868, -12.734], [4.411, 4.859, -12.734], [4.4, 7.389, -12.578], [0.039, 7.394, -12.575], [4.419, 11.388, -12.515], [0.056, 11.384, -12.513], [0.078, 0.96, -12.542], [4.422, 0.968, -12.537], [2.22, 7.846, -11.785], [6.576, 7.834, -11.766], [6.6, 1.439, -11.765], [2.23, 10.868, -11.721], [6.587, 10.875, -11.705], [2.238, 1.419, -11.722], [6.598, 4.376, -11.633], [2.236, 4.402, -11.581], [4.433, 6.763, -10.106], [0.065, 6.769, -10.103], [0.036, 1.896, -10.022], [4.41, 1.896, -10.018], [4.394, 10.945, -9.95], [0.041, 10.946, -9.948], [8.727, 4.364, -8.671], [4.373, 4.361, -8.669], [4.362, 8.778, -8.426], [8.723, 8.782, -8.422], [8.724, 13.005, -8.332], [4.367, 13.003, -8.332], [6.544, 13.06, -6.851], [6.548, 4.355, -7.03], [6.543, 8.734, -6.903], [2.185, -0.014, -6.853], [2.188, 4.355, -7.034], [2.186, 8.734, -6.902], [6.537, 10.896, -5.38], [6.537, 2.179, -5.38], [6.537, 6.537, -5.38], [2.179, 10.896, -5.38], [2.179, 2.179, -5.38], [2.179, 6.537, -5.38], [0.0, 10.896, -3.836], [8.716, 2.179, -3.836], [8.716, 6.537, -3.836], [4.358, 10.896, -3.836], [4.358, 2.179, -3.836], [4.358, 6.537, -3.836], [0.0, 0.0, -2.304], [8.716, 4.358, -2.304], [8.716, 8.716, -2.304], [4.358, 0.0, -2.304], [4.358, 4.358, -2.304], [4.358, 8.716, -2.304], [6.537, 13.075, -0.772], [6.537, 4.358, -0.772], [6.537, 8.716, -0.772], [2.179, 0.0, -0.772], [2.179, 4.358, -0.772], [2.179, 8.716, -0.772], [6.537, 10.896, 0.772], [6.537, 2.179, 0.772], [6.537, 6.537, 0.772], [2.179, 10.896, 0.772], [2.179, 2.179, 0.772], [2.179, 6.537, 0.772], [0.0, 10.896, 2.316], [8.716, 2.179, 2.316], [8.716, 6.537, 2.316], [4.358, 10.896, 2.316], [4.358, 2.179, 2.316], [4.358, 6.537, 2.316], [0.0, 0.0, 3.848], [8.716, 4.358, 3.848], [8.716, 8.716, 3.848], [4.358, 0.0, 3.848], [4.358, 4.358, 3.848], [4.358, 8.716, 3.848], [6.537, 13.075, 5.38], [6.537, 4.358, 5.38], [6.537, 8.716, 5.38], [2.179, 0.0, 5.38], [2.179, 4.358, 5.38], [2.179, 8.716, 5.38], [6.495, 10.868, 6.916], [6.543, 2.185, 6.916], [6.56, 6.561, 6.906], [2.186, 10.899, 6.953], [2.165, 2.169, 6.931], [2.195, 6.54, 6.923], [4.396, 6.602, 8.448], [8.663, 10.787, 8.449], [8.721, 6.594, 8.465], [4.364, 2.22, 8.467], [8.697, 2.087, 8.505], [4.368, 10.899, 8.545], [0.066, 4.358, 9.893], [4.462, 4.428, 9.974], [4.41, 0.065, 10.05], [8.492, 12.91, 10.046], [3.964, 8.698, 10.094], [0.229, 8.699, 10.162], [2.212, 4.933, 11.435], [2.152, 11.8, 11.46], [6.667, 4.444, 11.56], [6.488, 8.405, 11.694], [2.185, 8.432, 11.935], [1.474, 1.846, 12.015], [3.764, 0.683, 12.252], [6.089, 12.647, 12.323], [8.601, 12.765, 12.362], [0.103, 10.082, 12.754], [4.347, 3.087, 12.838], [0.032, 6.89, 12.994], [4.429, 6.963, 13.096], [4.462, 9.782, 13.112], [6.589, 6.174, 13.396], [7.773, 1.725, 13.504], [2.22, 6.379, 13.468], [6.658, 10.418, 13.566], [2.281, 10.375, 13.564], [2.214, 3.801, 13.635], [2.075, 12.842, 13.773], [6.426, 3.608, 13.845], [3.102, 1.573, 14.004], [2.969, 8.388, 14.016], [7.623, 8.562, 14.042], [5.218, 1.264, 14.126], [4.526, 11.786, 14.341], [0.127, 5.018, 14.445], [4.456, 5.037, 14.433], [0.087, 11.644, 14.551], [1.035, 8.441, 14.51], [1.236, 1.822, 14.741], [5.708, 8.327, 14.697], [6.984, 5.109, 15.139], [2.595, 5.117, 15.125], [6.962, 11.644, 15.212], [2.665, 11.601, 15.214], [6.407, 2.0, 15.429], [3.603, 2.948, 15.418], [7.847, 7.115, 15.406], [7.868, 0.579, 15.559], [3.578, 9.607, 15.48], [3.531, 7.131, 15.452], [7.868, 9.643, 15.613], [3.452, 0.517, 15.652], [8.006, 3.077, 15.63], [1.349, 6.339, 16.142], [5.701, 10.444, 16.191], [5.728, 12.907, 16.224], [5.754, 3.812, 16.208], [5.714, 6.277, 16.176], [1.33, 12.824, 16.29], [1.408, 10.361, 16.217], [1.477, 3.855, 16.221], [4.831, 1.771, 16.488], [0.435, 8.339, 16.497], [0.471, 1.75, 16.583], [4.763, 8.337, 16.521], [7.781, 11.652, 17.057], [7.805, 5.102, 16.992], [3.46, 11.59, 17.047], [3.477, 5.089, 16.955], [6.656, 1.806, 17.413], [6.627, 8.342, 17.279], [2.309, 1.823, 17.317], [2.318, 8.34, 17.258], [5.338, 11.632, 17.766], [5.321, 5.083, 17.76], [0.948, 11.572, 17.779], [0.97, 5.104, 17.722], [0.044, 3.059, 18.069], [0.014, 9.57, 18.052], [4.39, 3.046, 18.045], [4.386, 9.565, 18.061], [0.019, 0.587, 18.147], [0.026, 7.124, 18.03], [4.383, 0.59, 18.096], [4.39, 7.11, 18.053], [6.558, 10.38, 18.8], [6.575, 3.865, 18.812], [2.201, 10.363, 18.805], [2.221, 3.871, 18.778], [6.553, 12.846, 18.845], [6.573, 6.309, 18.784], [2.201, 12.837, 18.808], [2.21, 6.316, 18.772], [7.578, 1.842, 19.209], [7.5, 8.342, 19.103], [3.15, 1.826, 19.126], [3.14, 8.34, 19.101], [0.136, 11.602, 19.606], [0.153, 5.094, 19.571], [4.487, 11.608, 19.588], [4.497, 5.083, 19.581], [5.653, 1.829, 19.868], [5.63, 8.337, 19.853], [1.279, 1.832, 19.873], [1.264, 8.335, 19.847], [6.987, 11.594, 20.344], [7.005, 5.103, 20.34], [2.621, 11.602, 20.328], [2.622, 5.099, 20.324], [7.94, 3.079, 20.684], [7.923, 9.561, 20.644], [3.577, 3.06, 20.637], [3.568, 9.56, 20.645], [7.941, 0.579, 20.686], [7.922, 7.118, 20.638], [3.582, 0.587, 20.639], [3.56, 7.117, 20.636], [5.745, 10.365, 21.372], [5.753, 3.875, 21.374], [1.391, 10.365, 21.374], [1.405, 3.874, 21.38], [5.756, 12.84, 21.371], [5.743, 6.319, 21.372], [1.411, 12.843, 21.372], [1.383, 6.32, 21.376], [0.46, 1.828, 21.7], [0.449, 8.337, 21.69], [4.798, 1.825, 21.684], [4.811, 8.335, 21.69], [7.816, 11.592, 22.164], [7.812, 5.112, 22.181], [3.464, 11.599, 22.15], [3.454, 5.104, 22.165], [6.663, 1.829, 22.433], [6.681, 8.334, 22.452], [2.324, 1.828, 22.42], [2.322, 8.332, 22.449], [5.338, 11.597, 22.881], [5.335, 5.106, 22.912], [0.978, 11.6, 22.882], [0.978, 5.105, 22.914], [0.025, 3.068, 23.213], [0.028, 9.556, 23.23], [4.384, 3.071, 23.204], [4.387, 9.552, 23.228], [0.02, 0.584, 23.2], [0.041, 7.124, 23.244], [4.378, 0.587, 23.198], [4.399, 7.119, 23.236], [6.562, 10.363, 23.963], [6.563, 3.881, 23.96], [2.206, 10.362, 23.952], [2.206, 3.88, 23.96], [6.558, 12.836, 23.913], [6.579, 6.324, 24.003], [2.202, 12.837, 23.912], [2.221, 6.323, 24.001], [7.517, 1.832, 24.242], [7.506, 8.339, 24.304], [3.157, 1.843, 24.235], [3.147, 8.327, 24.298], [0.13, 11.593, 24.699], [0.127, 5.107, 24.744], [4.471, 11.592, 24.687], [4.49, 5.106, 24.744], [5.639, 1.838, 24.954], [5.625, 8.331, 25.062], [1.282, 1.83, 24.955], [1.268, 8.338, 25.065]]}}, {"contact_face": "(101)", "contact_strains_percent": [5.0, 2.4], "area_angstrom2": 95.0, "formula": "Al27B32Ga20Ni102Sb41", "electron_barrier_eV": 0.45, "hole_barrier_eV": 0.39, "interface_energy_J_per_m2": 0.72, "k_mesh": [4, 4, 1], "largest_force_eV_per_angstrom": 0.041, "relaxation_settled": true, "thickest_mixed_layer_angstrom": 1.5, "contact_atoms": 134, "contact_atoms_over_3.6_angstrom_from_the_semiconductors": 80, "structure_from_the_learned_potential": {"lattice_angstrom": [[4.358, 8.716, 0.0], [-8.716, 4.358, 0.0], [1.487, 2.817, 38.831]], "species": ["Ni", "Ni", "Ni", "Ni", "Ni", "Ni", "Ni", "Ni", "Ni", "Ni", "B", "B", "B", "B", "B", "Ni", "Ni", "Ni", "B", "Ni", "Ni", "Ni", "Ni", "Ni", "B", "B", "Al", "Ni", "Ni", "Ni", "Ni", "Ni", "Al", "Sb", "Al", "Al", "Al", "Al", "Ni", "Sb", "Sb", "Sb", "Sb", "Sb", "Ga", "Ga", "Ga", "Ga", "Ga", "Sb", "Sb", "Sb", "Sb", "Sb", "Al", "Al", "Al", "Al", "Al", "Sb", "Sb", "Sb", "Sb", "Sb", "Ga", "Ga", "Ga", "Ga", "Ga", "Sb", "Sb", "Sb", "Sb", "Sb", "Al", "Al", "Al", "Al", "Al", "Sb", "Sb", "Sb", "Sb", "Sb", "Ga", "Ga", "Ga", "Ga", "Ga", "Sb", "Sb", "Sb", "Sb", "Sb", "Al", "Al", "Al", "Al", "Al", "Sb", "Sb", "Sb", "Sb", "Sb", "Ga", "Ga", "Ga", "Ga", "Ga", "Sb", "Al", "Sb", "Sb", "Sb", "Ni", "Sb", "Al", "Al", "Al", "Al", "Ni", "Ni", "Ni", "Ni", "Ni", "Ni", "Al", "Ni", "Ni", "Ni", "Ni", "Ni", "Ni", "Ni", "Ni", "Ni", "B", "B", "B", "B", "Ni", "Ni", "Ni", "Ni", "Ni", "Ni", "Ni", "Ni", "B", "B", "B", "B", "Ni", "Ni", "Ni", "Ni", "Ni", "Ni", "Ni", "Ni", "Ni", "Ni", "Ni", "Ni", "Ni", "Ni", "Ni", "Ni", "B", "B", "B", "B", "Ni", "Ni", "Ni", "Ni", "Ni", "Ni", "Ni", "Ni", "B", "B", "B", "B", "Ni", "Ni", "Ni", "Ni", "Ni", "Ni", "Ni", "Ni", "Ni", "Ni", "Ni", "Ni", "Ni", "Ni", "Ni", "Ni", "B", "B", "B", "B", "Ni", "Ni", "Ni", "Ni", "Ni", "Ni", "Ni", "Ni", "B", "B", "B", "B", "Ni", "Ni", "Ni", "Ni", "Ni", "Ni"], "cartesian_positions_angstrom": [[-4.151, 5.323, -15.594], [2.482, 7.595, -15.464], [-7.648, 5.13, -14.964], [-1.101, 7.307, -14.864], [0.893, 5.714, -14.696], [-3.865, 11.38, -14.684], [-5.721, 3.442, -14.681], [-1.596, 4.765, -14.619], [-3.199, 2.73, -14.622], [-5.338, 9.252, -14.599], [1.827, 9.504, -14.311], [-4.809, 7.308, -14.183], [-4.055, 4.421, -13.869], [-2.261, 10.631, -13.785], [2.781, 6.61, -13.727], [-7.121, 7.502, -13.754], [-0.46, 9.74, -13.645], [-3.176, 6.292, -13.573], [0.078, 4.344, -13.578], [-0.868, 2.503, -13.566], [-2.828, 8.766, -13.544], [1.103, 7.855, -13.399], [-5.661, 5.585, -13.365], [3.511, 8.724, -13.356], [-7.921, 5.791, -13.182], [-0.984, 7.983, -13.04], [-7.198, 3.806, -12.682], [-0.634, 6.069, -12.591], [1.79, 5.212, -12.473], [-4.343, 10.543, -12.456], [-4.797, 3.173, -12.449], [-4.846, 7.945, -12.345], [1.663, 10.021, -12.155], [-2.306, 4.201, -12.118], [-2.033, 10.05, -11.605], [2.497, 7.376, -11.502], [-2.484, 7.314, -11.488], [-6.856, 7.014, -11.481], [-0.201, 8.316, -11.178], [0.456, 5.987, -10.331], [-4.314, 2.2, -10.097], [-0.29, 2.08, -10.049], [-4.538, 6.724, -9.936], [-4.152, 10.877, -9.908], [-0.0, 8.545, -8.675], [-4.351, 4.44, -8.493], [-8.641, 4.405, -8.442], [-0.007, 4.111, -8.41], [-4.379, 8.764, -8.31], [-6.494, 4.362, -6.905], [2.143, 4.364, -6.864], [2.161, 8.688, -6.993], [-2.185, 4.385, -6.938], [-2.103, 8.702, -6.946], [-2.179, 10.896, -5.38], [-6.537, 6.537, -5.38], [2.179, 6.537, -5.38], [-2.179, 2.179, -5.38], [-2.179, 6.537, -5.38], [-4.358, 2.179, -3.836], [-4.358, 6.537, -3.836], [-4.358, 10.896, -3.836], [0.0, 2.179, -3.836], [0.0, 6.537, -3.836], [-4.358, 4.358, -2.304], [-4.358, 8.716, -2.304], [0.0, 0.0, -2.304], [0.0, 4.358, -2.304], [0.0, 8.716, -2.304], [-6.537, 4.358, -0.772], [2.179, 4.358, -0.772], [2.179, 8.716, -0.772], [-2.179, 4.358, -0.772], [-2.179, 8.716, -0.772], [-2.179, 10.896, 0.772], [-6.537, 6.537, 0.772], [2.179, 6.537, 0.772], [-2.179, 2.179, 0.772], [-2.179, 6.537, 0.772], [-4.358, 2.179, 2.316], [-4.358, 6.537, 2.316], [-4.358, 10.896, 2.316], [0.0, 2.179, 2.316], [0.0, 6.537, 2.316], [-4.358, 4.358, 3.848], [-4.358, 8.716, 3.848], [0.0, 0.0, 3.848], [0.0, 4.358, 3.848], [0.0, 8.716, 3.848], [-6.537, 4.358, 5.38], [2.179, 4.358, 5.38], [2.179, 8.716, 5.38], [-2.179, 4.358, 5.38], [-2.179, 8.716, 5.38], [-2.159, 10.867, 6.935], [-6.618, 6.558, 6.927], [2.268, 6.538, 6.891], [-2.256, 2.186, 6.956], [-2.161, 6.529, 6.869], [-4.375, 6.51, 8.326], [0.063, 6.552, 8.343], [-4.317, 10.964, 8.527], [-4.39, 2.211, 8.566], [-0.108, 2.296, 8.571], [-7.644, 4.416, 9.782], [-4.128, 8.656, 9.863], [-5.102, 4.493, 9.904], [0.145, 8.64, 9.966], [0.03, 4.549, 10.086], [-2.042, 7.898, 11.406], [-0.406, 1.45, 11.447], [-6.248, 8.02, 11.526], [-2.315, 3.856, 12.051], [1.912, 8.291, 12.141], [-4.786, 4.006, 12.15], [-2.36, 11.051, 12.166], [-6.713, 5.284, 12.418], [0.114, 5.11, 12.597], [-4.112, 6.157, 12.649], [-5.024, 10.592, 12.643], [0.604, 2.63, 13.317], [-4.042, 8.429, 13.334], [-1.774, 1.736, 13.373], [-1.901, 6.384, 13.454], [-1.602, 9.056, 13.536], [-4.283, 13.014, 13.525], [-4.243, 2.205, 13.61], [2.175, 4.778, 13.678], [-5.792, 6.744, 14.206], [0.758, 8.737, 14.367], [-6.129, 3.88, 14.34], [-3.67, 4.573, 14.396], [-1.207, 4.086, 14.451], [2.681, 7.101, 14.527], [-3.455, 10.66, 14.532], [0.346, 6.281, 14.564], [-0.547, 2.23, 14.945], [-2.93, 8.73, 14.999], [-1.803, 5.823, 15.4], [-4.023, 12.404, 15.442], [-3.566, 6.86, 15.459], [-7.606, 5.559, 15.521], [1.134, 3.688, 15.55], [-2.9, 2.352, 15.568], [-5.07, 8.856, 15.568], [-1.008, 10.222, 15.597], [-1.224, 7.747, 15.624], [3.039, 9.195, 15.632], [1.893, 5.658, 15.689], [-4.686, 3.464, 15.739], [-5.878, 7.072, 16.131], [0.702, 9.323, 16.233], [-2.458, 11.899, 16.594], [-5.238, 5.199, 16.593], [-2.742, 4.528, 16.618], [-4.919, 11.053, 16.636], [1.277, 7.413, 16.661], [-0.308, 5.313, 16.658], [-2.986, 9.358, 16.861], [-0.801, 2.796, 16.836], [-4.366, 2.636, 17.541], [2.144, 4.822, 17.505], [1.922, 9.648, 17.751], [-4.627, 7.444, 17.657], [-0.55, 8.828, 17.716], [-7.075, 6.638, 17.679], [0.069, 0.214, 17.702], [-2.146, 6.757, 17.706], [-3.644, 11.373, 18.155], [-1.505, 4.847, 18.18], [-2.698, 8.513, 18.661], [-0.539, 1.958, 18.649], [-6.257, 4.218, 18.704], [0.289, 6.394, 18.73], [-3.845, 5.009, 18.71], [2.702, 7.208, 18.73], [-1.994, 10.443, 18.861], [0.173, 3.888, 18.835], [-4.431, 9.62, 18.835], [-2.242, 3.095, 18.856], [-5.548, 6.142, 18.909], [0.979, 8.315, 18.942], [-4.624, 3.251, 19.391], [1.957, 5.436, 19.358], [0.408, 10.068, 19.869], [-6.145, 7.892, 19.82], [-7.731, 5.787, 19.853], [-1.172, 7.97, 19.871], [2.958, 9.331, 19.9], [-3.615, 7.159, 19.835], [-3.853, 11.973, 20.03], [-1.695, 5.469, 20.043], [-5.286, 5.316, 20.732], [1.264, 7.529, 20.77], [-3.381, 3.62, 20.915], [-5.544, 10.176, 20.903], [-1.435, 11.51, 20.963], [0.738, 5.016, 20.899], [-0.842, 2.919, 20.93], [-3.011, 9.42, 20.92], [-0.204, 1.061, 21.474], [-2.384, 7.513, 21.394], [-3.548, 11.188, 21.867], [-1.408, 4.663, 21.859], [-7.177, 6.896, 21.907], [-0.61, 9.062, 21.957], [-4.746, 7.684, 21.882], [1.833, 9.88, 21.953], [-7.264, 4.404, 22.058], [-0.724, 6.574, 22.095], [3.454, 7.954, 22.075], [-3.135, 5.76, 22.054], [2.266, 4.473, 22.089], [-4.249, 2.277, 22.16], [-5.526, 5.955, 22.583], [1.051, 8.158, 22.64], [-4.875, 4.041, 23.088], [1.705, 6.252, 23.045], [0.142, 4.188, 23.079], [-2.062, 10.624, 23.134], [-2.324, 3.328, 23.048], [-4.48, 9.836, 23.036]]}, "structure_relaxed_in_r2scan": {"lattice_angstrom": [[4.358, 8.716, 0.0], [-8.716, 4.358, 0.0], [1.463, 2.852, 38.805]], "species": ["Ni", "Ni", "Ni", "Ni", "Ni", "Ni", "Ni", "Ni", "Ni", "Ni", "B", "B", "B", "B", "B", "Ni", "Ni", "Ni", "B", "Ni", "Ni", "Ni", "Ni", "Ni", "B", "B", "Al", "Ni", "Ni", "Ni", "Ni", "Ni", "Al", "Sb", "Al", "Al", "Al", "Al", "Ni", "Sb", "Sb", "Sb", "Sb", "Sb", "Ga", "Ga", "Ga", "Ga", "Ga", "Sb", "Sb", "Sb", "Sb", "Sb", "Al", "Al", "Al", "Al", "Al", "Sb", "Sb", "Sb", "Sb", "Sb", "Ga", "Ga", "Ga", "Ga", "Ga", "Sb", "Sb", "Sb", "Sb", "Sb", "Al", "Al", "Al", "Al", "Al", "Sb", "Sb", "Sb", "Sb", "Sb", "Ga", "Ga", "Ga", "Ga", "Ga", "Sb", "Sb", "Sb", "Sb", "Sb", "Al", "Al", "Al", "Al", "Al", "Sb", "Sb", "Sb", "Sb", "Sb", "Ga", "Ga", "Ga", "Ga", "Ga", "Sb", "Al", "Sb", "Sb", "Sb", "Ni", "Sb", "Al", "Al", "Al", "Al", "Ni", "Ni", "Ni", "Ni", "Ni", "Ni", "Al", "Ni", "Ni", "Ni", "Ni", "Ni", "Ni", "Ni", "Ni", "Ni", "B", "B", "B", "B", "Ni", "Ni", "Ni", "Ni", "Ni", "Ni", "Ni", "Ni", "B", "B", "B", "B", "Ni", "Ni", "Ni", "Ni", "Ni", "Ni", "Ni", "Ni", "Ni", "Ni", "Ni", "Ni", "Ni", "Ni", "Ni", "Ni", "B", "B", "B", "B", "Ni", "Ni", "Ni", "Ni", "Ni", "Ni", "Ni", "Ni", "B", "B", "B", "B", "Ni", "Ni", "Ni", "Ni", "Ni", "Ni", "Ni", "Ni", "Ni", "Ni", "Ni", "Ni", "Ni", "Ni", "Ni", "Ni", "B", "B", "B", "B", "Ni", "Ni", "Ni", "Ni", "Ni", "Ni", "Ni", "Ni", "B", "B", "B", "B", "Ni", "Ni", "Ni", "Ni", "Ni", "Ni"], "cartesian_positions_angstrom": [[-4.136, 5.323, -15.59], [2.479, 7.599, -15.46], [-7.633, 5.118, -14.959], [-1.087, 7.312, -14.854], [0.905, 5.703, -14.709], [-3.873, 11.371, -14.701], [-5.715, 3.425, -14.666], [-1.572, 4.768, -14.62], [-3.183, 2.732, -14.616], [-5.356, 9.266, -14.637], [1.836, 9.489, -14.311], [-4.79, 7.332, -14.189], [-4.051, 4.422, -13.864], [-2.281, 10.621, -13.789], [2.808, 6.618, -13.732], [-7.105, 7.53, -13.754], [-0.453, 9.757, -13.635], [-3.151, 6.304, -13.594], [0.079, 4.361, -13.562], [-0.869, 2.521, -13.563], [-2.819, 8.758, -13.549], [1.104, 7.848, -13.389], [-5.653, 5.601, -13.407], [3.522, 8.732, -13.362], [-7.921, 5.818, -13.189], [-0.986, 8.001, -13.03], [-7.184, 3.826, -12.696], [-0.619, 6.093, -12.574], [1.786, 5.243, -12.48], [-4.297, 10.575, -12.469], [-4.76, 3.19, -12.426], [-4.855, 7.97, -12.372], [1.702, 10.02, -12.148], [-2.312, 4.251, -12.115], [-2.023, 10.048, -11.593], [2.532, 7.375, -11.505], [-2.5, 7.316, -11.489], [-6.844, 7.01, -11.483], [-0.216, 8.349, -11.165], [0.455, 6.028, -10.303], [-4.298, 2.186, -10.09], [-0.301, 2.088, -10.044], [-4.55, 6.681, -9.942], [-4.137, 10.86, -9.896], [-0.018, 8.5, -8.671], [-4.378, 4.412, -8.467], [-8.653, 4.395, -8.447], [-0.039, 4.142, -8.408], [-4.409, 8.735, -8.32], [-6.519, 4.361, -6.898], [2.119, 4.36, -6.864], [2.151, 8.683, -7.004], [-2.206, 4.379, -6.922], [-2.127, 8.699, -6.959], [-2.179, 10.896, -5.38], [-6.537, 6.537, -5.38], [2.179, 6.537, -5.38], [-2.179, 2.179, -5.38], [-2.179, 6.537, -5.38], [-4.358, 2.179, -3.836], [-4.358, 6.537, -3.836], [-4.358, 10.896, -3.836], [0.0, 2.179, -3.836], [0.0, 6.537, -3.836], [-4.358, 4.358, -2.304], [-4.358, 8.716, -2.304], [0.0, 0.0, -2.304], [0.0, 4.358, -2.304], [0.0, 8.716, -2.304], [-6.537, 4.358, -0.772], [2.179, 4.358, -0.772], [2.179, 8.716, -0.772], [-2.179, 4.358, -0.772], [-2.179, 8.716, -0.772], [-2.179, 10.896, 0.772], [-6.537, 6.537, 0.772], [2.179, 6.537, 0.772], [-2.179, 2.179, 0.772], [-2.179, 6.537, 0.772], [-4.358, 2.179, 2.316], [-4.358, 6.537, 2.316], [-4.358, 10.896, 2.316], [0.0, 2.179, 2.316], [0.0, 6.537, 2.316], [-4.358, 4.358, 3.848], [-4.358, 8.716, 3.848], [0.0, 0.0, 3.848], [0.0, 4.358, 3.848], [0.0, 8.716, 3.848], [-6.537, 4.358, 5.38], [2.179, 4.358, 5.38], [2.179, 8.716, 5.38], [-2.179, 4.358, 5.38], [-2.179, 8.716, 5.38], [-2.176, 10.867, 6.947], [-6.603, 6.564, 6.934], [2.261, 6.537, 6.894], [-2.246, 2.186, 6.959], [-2.169, 6.535, 6.879], [-4.374, 6.528, 8.364], [0.052, 6.576, 8.342], [-4.334, 10.987, 8.547], [-4.389, 2.222, 8.56], [-0.087, 2.32, 8.564], [-7.64, 4.444, 9.788], [-4.102, 8.681, 9.898], [-5.099, 4.484, 9.904], [0.13, 8.659, 9.985], [0.032, 4.565, 10.075], [-2.031, 7.871, 11.418], [-0.408, 1.382, 11.487], [-6.268, 7.969, 11.552], [-2.308, 3.802, 12.059], [1.906, 8.266, 12.149], [-4.777, 3.995, 12.151], [-2.359, 11.041, 12.186], [-6.702, 5.269, 12.419], [0.106, 5.099, 12.595], [-4.098, 6.142, 12.633], [-5.014, 10.576, 12.638], [0.606, 2.624, 13.332], [-4.047, 8.419, 13.338], [-1.759, 1.7, 13.411], [-1.9, 6.385, 13.469], [-1.596, 9.056, 13.55], [-4.252, 12.989, 13.566], [-4.239, 2.211, 13.634], [2.179, 4.766, 13.692], [-5.772, 6.698, 14.224], [0.792, 8.716, 14.38], [-6.14, 3.89, 14.371], [-3.66, 4.594, 14.413], [-1.216, 4.076, 14.448], [2.711, 7.079, 14.555], [-3.443, 10.657, 14.551], [0.344, 6.275, 14.573], [-0.546, 2.233, 14.96], [-2.925, 8.71, 14.999], [-1.794, 5.822, 15.402], [-4.015, 12.399, 15.476], [-3.554, 6.865, 15.482], [-7.627, 5.564, 15.542], [1.138, 3.681, 15.562], [-2.893, 2.352, 15.582], [-5.07, 8.854, 15.567], [-1.008, 10.218, 15.605], [-1.21, 7.75, 15.642], [3.035, 9.188, 15.642], [1.884, 5.643, 15.696], [-4.672, 3.454, 15.728], [-5.879, 7.077, 16.143], [0.698, 9.307, 16.235], [-2.452, 11.891, 16.624], [-5.236, 5.188, 16.588], [-2.739, 4.532, 16.639], [-4.92, 11.051, 16.655], [1.282, 7.401, 16.683], [-0.308, 5.309, 16.662], [-2.981, 9.35, 16.858], [-0.806, 2.803, 16.838], [-4.366, 2.644, 17.54], [2.15, 4.806, 17.508], [1.925, 9.646, 17.749], [-4.626, 7.436, 17.66], [-0.547, 8.823, 17.718], [-7.07, 6.623, 17.683], [0.07, 0.222, 17.704], [-2.152, 6.765, 17.711], [-3.653, 11.373, 18.164], [-1.488, 4.86, 18.189], [-2.7, 8.522, 18.667], [-0.54, 1.968, 18.65], [-6.254, 4.224, 18.714], [0.281, 6.392, 18.733], [-3.85, 5.014, 18.705], [2.707, 7.205, 18.74], [-1.991, 10.45, 18.841], [0.179, 3.891, 18.832], [-4.434, 9.622, 18.821], [-2.243, 3.106, 18.846], [-5.546, 6.143, 18.912], [0.985, 8.308, 18.931], [-4.618, 3.253, 19.385], [1.948, 5.434, 19.352], [0.408, 10.064, 19.86], [-6.146, 7.887, 19.83], [-7.734, 5.806, 19.855], [-1.178, 7.988, 19.87], [2.951, 9.347, 19.895], [-3.621, 7.17, 19.833], [-3.856, 12.0, 20.016], [-1.712, 5.49, 20.036], [-5.279, 5.306, 20.726], [1.264, 7.51, 20.753], [-3.376, 3.617, 20.9], [-5.54, 10.172, 20.89], [-1.438, 11.502, 20.94], [0.73, 5.008, 20.892], [-0.851, 2.928, 20.913], [-3.021, 9.434, 20.9], [-0.209, 1.07, 21.465], [-2.39, 7.522, 21.383], [-3.563, 11.198, 21.837], [-1.401, 4.677, 21.836], [-7.181, 6.897, 21.913], [-0.612, 9.074, 21.95], [-4.744, 7.686, 21.886], [1.828, 9.89, 21.948], [-7.264, 4.409, 22.033], [-0.726, 6.59, 22.077], [3.442, 7.964, 22.045], [-3.14, 5.768, 22.046], [2.268, 4.47, 22.047], [-4.253, 2.28, 22.132], [-5.514, 5.949, 22.562], [1.05, 8.15, 22.611], [-4.871, 4.038, 23.075], [1.708, 6.242, 23.037], [0.138, 4.216, 23.074], [-2.074, 10.653, 23.104], [-2.334, 3.364, 23.031], [-4.489, 9.855, 23.018]]}}], "notes_on_the_results": {"notes": ["the chemical potentials given are in the middle of the range that the two crystals allow; the search could add or remove atoms at those, as if from a reservoir, and the interface energy includes what that gained; had the two crystals been their only source, with pure elements left over, the same cells would give about 1.1 J/m², or less if those elements reacted in turn", "in 1 of its 3 cells the two crystals have mixed, so the interface isn't abrupt: the barrier there is that of the mixed layer found, and not of the contact's own crystal and face, and the interface energy includes the heat of that reaction, as far as this thin cell and short search let it go"]}, "run_times": ["structure search with the learned potential PET-MAD, 4 runs (185 to 298 atoms): 1,207 to 2,012 s each on 16 vCPUs (AMD EPYC).", "r²SCAN relaxation in our DFT code (185 atoms): 332 s on 16 vCPUs (AMD EPYC).", "r²SCAN single point in our DFT code (185 atoms): 677 s on 60 vCPUs (AMD EPYC).", "r²SCAN relaxation in our DFT code, 2 runs (222 to 298 atoms): 195 to 319 s each on 60 vCPUs (AMD EPYC).", "r²SCAN single point in our DFT code, 2 runs (222 to 298 atoms): 331 to 375 s each on 60 vCPUs (AMD EPYC)."]}